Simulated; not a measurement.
{"title": "The binding of Zr–F pairs in Cu", "host": {"structure": "face-centred cubic", "space_group": "Fm-3m (225)", "sites_in_the_supercell": 108, "its_shortest_side_Å": 10.7}, "method": "Plane-wave PAW DFT in VASP 6.6.1, at 0 K and with no zero-point energy, in one periodic supercell of the ideal crystal. The learned potential PET-MAD proposed starts, and r²SCAN relaxed them. PBEsol and RPBE are single points on those structures, scaled to each one's own volume, and might themselves prefer others. All three share r²SCAN's corrections for a denser k-mesh and for elastic images. Relaxations were at a fixed lattice, at 420 eV on a 2×2×2 shifted mesh. The pairs' began shaken, and any symmetry that they nearly ended with was then made exact. The guests' values are from final single points at 500 eV, on a 4×4×4 shifted mesh, with Gaussian smearing of 0.2 eV extrapolated to none. The denser mesh is 6×6×6 shifted, with r²SCAN's density held, so VASP warns of its stress and forces, which aren't used. The potential relaxed 27 placings of the pair, and r²SCAN 4 of those: the nearest few, and the potential's lowest. So a lower form, or a bound one further apart, can have been missed. Sites are compared without the correction for images, with a replaced atom going to the bulk. No run with a guest had spin.", "definitions": "A binding energy is the total energy of the two lone guests' cells, less that of the pair's cell and the perfect one, so it's positive where they attract. It's corrected for each cell's elastic energy with its periodic images, by point dipoles in an anisotropic continuum, from r²SCAN's stresses and stiffness in all three methods. Each guest is on the site that r²SCAN found lowest for it alone, of those listed as tried, and may shift in a pair. Only the lowest place of each sort is given, and another, such as a second kind of void, can lie within 0.03 eV. The host lacks only the atoms that the guests replace. No further vacancy, antisite or third guest takes part, and nothing precipitates, though any of those may lie far lower. Spins are collinear, with no spin–orbit coupling. A relaxation volume is that by which the free crystal would swell, and a moment is that in the atom's own sphere. A guest's neighbours are the host's atoms up to 0.35 Å beyond its nearest. A lone guest's offset of under 0.1 Å from its site may only be left from a shaken start.", "lab_check": "Pairs of two substitutional guests narrowly missed one of our marks against measurements. For five first-neighbour pairs of In in Cu and Ag, measured by perturbed angular correlation (tabulated by Baumvol et al., Phys. Rev. B 22, 5115), r²SCAN's mean error is 0.032 eV, or 29% of their mean binding, where the mark was 30%. But its mean error in their differences is 78% of the mean difference, where the mark was 70%. The sign is right in those five, and in five of six others of In in Ag (measured by Sternik and Królas). The sixth, In–Mn, attracts in the lab, while r²SCAN finds next to no binding. No other host, and no non-metal guest, was checked.", "known_errors": "The cell's size is probably the largest error. Going from 108 to 256 atoms moved r²SCAN's binding energy of the closest pair by 0.004 eV (2%) for Al–Al in Cu and 0.005 (10%) for Cu–Cu in Al, but by 0.08 (48%) for Ti–O in Al, whose greatest fell by 0.06 (60%). So one of under about 0.1 eV may be the cell's, even where the methods agree. Relaxing at the coarser settings can leave 0.02 eV, which is 20% of a weak binding of 0.1 eV. In five cases, denser meshes moved r²SCAN's by up to 0.024 eV (at most 14% of a case's largest), and the other two methods', with the shared correction, by up to 0.04 (at most 42%). In two, a higher cutoff with harder datasets moved them by up to 0.008 eV (5%). Those tests moved a lone guest's relaxation volume by up to 1.3 Å³ (20%). A harder search with the same potential, from another seed, found no lower pair in 6 of 6 cases. All these tests were in Al or Cu, but for one of the self-consistent mesh in Mo. Halving the smearing moves a binding energy by 0.005 eV on average (5% of a weak one), and by up to 0.025. No second code has repeated these values.", "host's_volume_per_atom_Å³": {"r²SCAN": 11.39, "PBEsol": 11.31, "RPBE": 12.41}, "lone_guests_in_r²SCAN": {"Zr": {"site": "in place of Cu", "neighbours_Å": "12 Cu at 2.63", "off_its_site_Å": 0.0, "Bader_charge": 1.51, "relaxation_volume_Å³": 11.6, "principal_elastic_dipoles_eV": [11.8, 11.8, 11.8]}, "F": {"site": "in place of Cu", "other_sites_tried_eV_above_it": {"between the sites": 0.93}, "neighbours_Å": "1 Cu at 2.26, 2 Cu at 2.35, 1 Cu at 2.45, 2 Cu at 2.49", "off_its_site_Å": 0.36, "Bader_charge": -0.75, "relaxation_volume_Å³": 0.9, "principal_elastic_dipoles_eV": [0.8, 0.9, 1.0]}}, "pairs": [{"distance_Å": 2.05, "binding_energy_eV": {"r²SCAN": 0.987, "PBEsol": 0.946, "RPBE": 0.935}, "of_which_the_corrections_eV": {"for_images": 0.017, "to_the_densest_mesh": -0.016}, "r²SCAN": {"their_sites'_distance_Å": 2.53, "shared_neighbours": 4, "host's_largest_move_Å": 0.27, "Zr": {"neighbours_Å": "2 Cu at 2.62, 2 Cu at 2.63, 2 Cu at 2.64, 4 Cu at 2.73, 1 Cu at 2.82", "off_its_site_Å": 0.31, "Bader_charge": 1.7}, "F": {"neighbours_Å": "1 Cu at 2.52, 2 Cu at 2.57, 1 Cu at 2.59, 2 Cu at 2.61, 1 Cu at 2.71, 1 Cu at 2.73, 1 Cu at 2.75, 1 Cu at 2.77, 1 Cu at 2.78", "off_its_site_Å": 0.22, "Bader_charge": -0.76}}}, {"distance_Å": 4.24, "binding_energy_eV": {"r²SCAN": -0.103, "PBEsol": -0.11, "RPBE": -0.08}, "of_which_the_corrections_eV": {"for_images": 0.009, "to_the_densest_mesh": -0.017}, "r²SCAN": {"their_sites'_distance_Å": 3.57, "shared_neighbours": 0, "host's_largest_move_Å": 0.12, "Zr": {"neighbours_Å": "12 Cu at 2.63", "off_its_site_Å": 0.03, "Bader_charge": 1.49}, "F": {"neighbours_Å": "4 Cu at 2.20", "off_its_site_Å": 0.64, "Bader_charge": -0.75}}}, {"distance_Å": 4.49, "binding_energy_eV": {"r²SCAN": 0.076, "PBEsol": 0.069, "RPBE": 0.077}, "of_which_the_corrections_eV": {"for_images": 0.006, "to_the_densest_mesh": -0.01}, "r²SCAN": {"their_sites'_distance_Å": 4.37, "shared_neighbours": 1, "host's_largest_move_Å": 0.12, "Zr": {"neighbours_Å": "1 Cu at 2.62, 7 Cu at 2.63, 4 Cu at 2.64", "off_its_site_Å": 0.01, "Bader_charge": 1.51}, "F": {"neighbours_Å": "1 Cu at 2.19, 1 Cu at 2.27, 1 Cu at 2.34, 1 Cu at 2.42, 1 Cu at 2.45, 1 Cu at 2.53", "off_its_site_Å": 0.45, "Bader_charge": -0.75}}}], "greatest_binding_energy_of_these_eV": {"r²SCAN": 0.987, "PBEsol": 0.946, "RPBE": 0.935}, "the_methods'_agreement": {"the_closest_form": "attracts in r²SCAN, PBEsol and RPBE", "each_method's_lowest_form": "attracts in r²SCAN, PBEsol and RPBE", "methods_that_prefer_another_form_than_r²SCAN's_by_over_0.02_eV": "none"}, "pairing_constant": {"about": "The number of pairs over the product of the lone guests' numbers, all three counted per host atom, in a dilute solution at equilibrium. It's summed over the listed forms that bind, each by its number of orientations, and has no vibrational or magnetic entropy, so it's good only to an order of magnitude at best. It's less sure where a lone guest rattles on its site, as F does in Cu, whose 24 orientations could as well count as one. The guests may not move fast enough to reach it.", "log10_at_100_°C": {"r²SCAN": 13.3, "PBEsol": 12.8, "RPBE": 12.6}, "log10_at_400_°C": {"r²SCAN": 7.4, "PBEsol": 7.1, "RPBE": 7.0}}, "atoms_near_r²SCAN's_lowest_pair_Å": "Zr 0.00 0.00 0.00; F 1.42 -1.48 -0.14; Cu -0.25 -3.36 0.00; Cu -0.32 -1.68 -2.01; Cu 1.57 -3.39 -1.84; Cu 3.35 0.25 0.00; Cu 3.39 -1.57 -1.84; Cu 1.68 0.32 -2.01; Cu 1.67 0.30 1.99; Cu -0.31 -1.67 1.99; Cu 1.64 2.06 0.00; Cu -2.06 -1.64 0.00; Cu 3.36 -3.36 -0.01; Cu -2.03 0.20 1.82; Cu -0.20 2.03 1.82; Cu -2.02 0.20 -1.82; Cu 1.57 -3.37 1.82; Cu -0.20 2.03 -1.82; Cu 3.37 -1.56 1.82; Cu -2.00 2.00 0.00", "doubts": ["Some of these results are doubtful; see the notes after them."], "notes_on_the_results": {"doubts": ["r²SCAN's binding energy is still +0.08 eV in the farthest form, so further shells, and the guests' periodic images, may matter too."]}, "run_times": ["a reference's energy against its size, by r²SCAN in VASP (1 atoms): 138 s on 32 vCPUs (AMD EPYC).", "a reference's energy against its size, by PBEsol in VASP (1 atoms): 50 s on 32 vCPUs (AMD EPYC).", "a reference's energy against its size, by RPBE in VASP (1 atoms): 55 s on 32 vCPUs (AMD EPYC).", "a relaxation by r²SCAN at the quick settings, in VASP, 11 runs (108 to 109 atoms): 539 to 4,450 s each on 32 vCPUs (AMD EPYC, Intel Xeon).", "the strained host, for its stiffness, by r²SCAN in VASP, 6 runs (1 atoms): 391 to 592 s each on 32 vCPUs (AMD EPYC).", "tests of the perfect cell for a distortion and a moment, by r²SCAN in VASP (108 atoms): 4,659 s on 32 vCPUs (AMD EPYC).", "a single point by r²SCAN at the final settings, and on a denser mesh with its density held, in VASP, 9 runs (108 to 109 atoms): 1,173 to 18,573 s each on 32 vCPUs (AMD EPYC, Intel Xeon).", "a search with the learned potential PET-MAD, 6 runs: 36 to 158 s each on 8 vCPUs (AMD EPYC, Intel Xeon).", "a single point by PBEsol at the final settings, in VASP, 6 runs (108 atoms): 366 to 3,062 s each on 32 vCPUs (AMD EPYC, Intel Xeon).", "a single point by RPBE at the final settings, in VASP, 6 runs (108 atoms): 449 to 5,018 s each on 32 vCPUs (AMD EPYC, Intel Xeon)."]}